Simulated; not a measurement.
{"material": "amorphous SiO₂/largely crystalline HfO₂ with an oxide layer of 50% Ba and 50% Nb", "family": "dipole layers between amorphous silica and largely crystalline hafnia", "design": {"dopant": "Ba", "codopant": "Nb", "share": 50}, "added_cations_1e14_per_cm2": {"Ba": 3.63, "Nb": 3.63}, "method": "Learned potentials made this structure. NEP89 quenched the two films, and PET-MAD relaxed them, and then, with every mass set to 25 u, melted the middle of the stack at 5000 K, held it at 3200 K for 4.5 ps, cooled it to 1400 K in 9 ps and then to 100 K, and relaxed it. r²SCAN at 500 eV (PAW, Γ point, dipole correction) then relaxed it for up to 12 steps, towards 0.12 eV/Å. Atoms tagged 0 stayed where the potentials put them, and those tagged 2 moved as one body. The undoped stacks' and crystalline oxides' values were calculated beforehand in the DFT code, with the same PAW files. A threshold shift is the vacuum step of a blank, which is the same stack with a layer of HfO₂, less this stack's.", "check_against_measurements": "This method missed its check: for six elements, differences between mean shifts were 0.32 V off, where 0.25 was allowed and predicting no change gives 0.44. That supports a large change's direction, and not its size. The other quantities are unchecked. No measured shift was compared for Ba. No measured shift was compared for Nb.", "limits": "There is no silicon channel, gate metal or fixed charge, and the layer was put at the interface by hand. The potentials have no explicit long-range electrostatics. PET-MAD's energies favour large dipoles more than r²SCAN's do, so it probably exaggerates differences between layers. The slab's free faces can set its gap. The melt's height is fixed by an assumed volume for each oxide, which the added thickness mostly repeats.", "note": "This is one small glass. Its step scatters from glass to glass by 0.6 to 1.2 V, depending on the layer, so only the mean of many is a prediction. A state's shares are as the DFT code divides it among the atoms, and another division would give other shares.", "zero_of_the_shifts": "The blank only adds HfO₂ to HfO₂, which should shift nothing, yet its vacuum step lies 0.26 ± 0.05 V from that of the stack with no layer, for an unknown cause. So the zero of these shifts is unsure by about that much, and those from the blank were mostly more negative than the measured ones.", "threshold_shift_of_all_cells_V": {"mean": -0.804, "standard_error": 0.074, "cells": 128, "mean_from_the_stack_with_no_layer": -0.539}, "r2SCAN": {"vacuum_step_hafnia_less_silica_eV": -0.588, "slab_gap_eV": 3.19, "highest_filled_state_shares": {"O": 0.95, "Si": 0.0, "Hf": 0.04, "Ba": 0.0, "Nb": 0.0}, "lowest_empty_state_shares": {"O": 0.32, "Si": 0.01, "Hf": 0.01, "Ba": 0.01, "Nb": 0.65}, "threshold_shift_V": -0.678, "largest_force_left_eV_per_angstrom": 0.1, "dopants": {"Ba": {"effective_coordination_number": 7.28, "oxygen_bond_angstrom": 2.752, "share_of_its_oxygens_on_Si": 0.33, "share_of_its_oxygens_on_Hf": 0.58}, "Nb": {"effective_coordination_number": 4.54, "oxygen_bond_angstrom": 1.915, "share_of_its_oxygens_on_Si": 0.5, "share_of_its_oxygens_on_Hf": 0.28}}, "Si_O_Si_bridges": 41, "oxygens_on_one_Si": 14, "O_O_bonds": 0}, "structure_from_the_learned_potentials": {"cell_angstrom": [10.5, 10.5, 30.0], "elements": "O O Si O O O O O O Si Si O Si Si Si O O O Si O O O Si O O O Si Si O O Si O O O Si O Si O O Si O O O O O Si O Si O Si Si O O Si Si Si O O O O O Si O O O O Si Si O O O O Hf O O Hf Hf O O Hf O O O Hf O O O O O O O O O Hf O O O Hf Hf O O Hf O Hf O O Hf O Hf O Hf O O O Hf O Hf Hf O O O O O Hf Hf O Hf Hf Hf Hf O O O O O O Hf O O O O Hf O O O Ba O O O O O O O Ba Nb Nb O Nb O O O Ba Ba Nb O O", "tags": "0111101110000010111110111110000101101110001000100110001101101110110101012112212111112221121122221122211112222121211112222211211211111122112222221111111111111111111111", "positions_angstrom": [[4.499, 5.243, 8.201], [1.96, 2.757, 9.973], [3.347, 5.015, 16.412], [3.766, 8.455, 12.266], [1.806, 7.804, 10.73], [5.368, 9.921, 8.03], [8.696, 5.169, 11.146], [1.302, 7.997, 17.913], [3.326, 6.637, 16.455], [0.792, 3.009, 8.851], [7.914, 2.068, 6.577], [8.447, 5.785, 8.71], [2.76, 0.124, 5.836], [0.438, 2.083, 6.066], [7.676, 5.914, 10.15], [2.792, 8.955, 5.423], [9.181, 9.286, 15.776], [0.529, 7.73, 13.085], [4.641, 9.454, 16.099], [3.7, 5.141, 19.068], [9.793, 8.41, 10.882], [0.823, 3.657, 5.682], [3.37, 8.185, 10.724], [6.102, 1.067, 10.048], [8.451, 8.197, 13.21], [7.139, 1.799, 12.4], [2.239, 3.932, 11.087], [3.788, 9.513, 8.224], [1.086, 4.467, 8.132], [6.609, 2.054, 5.572], [2.963, 7.455, 6.254], [4.324, 7.028, 10.159], [4.731, 3.863, 5.946], [5.477, 10.44, 12.393], [4.662, 5.503, 9.786], [4.02, 1.155, 5.418], [1.924, 3.647, 14.211], [4.896, 8.972, 14.543], [7.432, 7.397, 10.757], [8.201, 5.135, 7.253], [9.337, 1.757, 5.824], [6.716, 5.608, 6.684], [9.658, 3.128, 12.3], [8.079, 3.522, 7.281], [2.84, 0.066, 7.456], [6.01, 0.874, 8.446], [6.218, 5.193, 10.137], [5.057, 2.26, 6.104], [9.622, 5.495, 6.483], [9.889, 4.101, 11.051], [6.644, 0.544, 11.48], [3.342, 8.028, 7.731], [1.396, 0.926, 5.376], [5.08, 5.308, 6.671], [0.686, 8.478, 11.683], [2.178, 7.798, 16.565], [7.493, 1.018, 7.767], [1.019, 10.082, 11.994], [10.112, 1.377, 14.05], [1.676, 6.366, 6.271], [3.654, 4.609, 10.704], [4.331, 9.636, 13.182], [9.901, 3.183, 9.691], [4.261, 6.503, 5.873], [3.564, 9.523, 9.83], [3.024, 9.197, 16.376], [0.707, 5.04, 6.62], [8.344, 8.45, 11.6], [0.707, 1.94, 7.648], [0.868, 4.82, 11.111], [5.08, 1.998, 7.717], [7.78, 9.942, 11.297], [9.053, 4.7, 23.085], [5.159, 0.487, 16.234], [4.806, 4.537, 16.844], [3.802, 2.113, 24.19], [7.302, 2.114, 24.192], [3.873, 10.333, 19.037], [5.551, 6.062, 24.565], [2.233, 9.146, 19.348], [0.41, 2.687, 18.963], [5.632, 10.225, 20.954], [1.86, 7.549, 20.609], [0.313, 1.168, 20.495], [0.298, 8.837, 22.809], [9.054, 3.258, 24.614], [3.801, 8.836, 22.806], [3.672, 2.606, 18.883], [1.986, 4.412, 17.115], [3.806, 6.114, 22.607], [9.326, 3.92, 16.979], [3.208, 4.489, 14.824], [7.296, 8.835, 22.807], [9.046, 9.949, 23.092], [7.3, 6.116, 22.607], [9.047, 0.814, 24.564], [1.967, 4.987, 20.95], [0.204, 6.34, 20.558], [5.549, 9.952, 23.095], [7.306, 3.586, 22.798], [2.051, 3.255, 24.608], [2.089, 3.778, 19.319], [5.777, 2.25, 20.251], [5.328, 3.861, 18.994], [7.266, 4.746, 18.913], [0.302, 6.116, 22.605], [5.554, 4.702, 23.083], [5.55, 0.817, 24.571], [0.298, 7.359, 24.195], [9.07, 10.28, 20.89], [3.8, 7.36, 24.195], [5.585, 7.486, 20.822], [9.046, 8.504, 24.619], [5.508, 4.953, 20.863], [9.1, 3.725, 19.058], [3.811, 7.832, 19.054], [7.292, 6.285, 20.427], [0.3, 2.113, 24.189], [2.049, 6.06, 24.561], [3.804, 3.584, 22.797], [2.05, 0.814, 24.562], [0.298, 0.865, 22.606], [6.168, 2.682, 17.429], [7.418, 0.94, 20.479], [7.296, 7.36, 24.196], [5.537, 8.573, 17.074], [3.784, 6.461, 20.552], [2.049, 9.947, 23.09], [0.088, 5.254, 16.434], [5.55, 8.834, 19.232], [7.037, 7.446, 18.782], [9.082, 7.413, 20.466], [0.111, 5.342, 18.751], [9.152, 6.518, 15.621], [3.808, 0.865, 22.608], [2.05, 8.503, 24.618], [3.911, 1.214, 20.466], [9.078, 4.907, 20.891], [7.297, 0.866, 22.608], [0.302, 3.585, 22.795], [5.547, 8.507, 24.624], [2.054, 4.699, 23.083], [9.05, 6.062, 24.563], [5.552, 3.26, 24.61], [6.876, 10.381, 18.671], [0.203, 1.402, 16.692], [0.959, 9.71, 14.771], [2.096, 2.267, 20.765], [0.57, 4.356, 14.681], [3.283, 0.31, 13.526], [1.02, 7.181, 15.602], [7.686, 1.402, 15.316], [2.353, 3.394, 12.629], [5.0, 2.448, 14.48], [6.996, 1.172, 17.071], [9.841, 8.036, 14.654], [0.675, 10.479, 18.896], [1.29, 0.506, 13.637], [2.022, 2.125, 14.775], [2.079, 10.27, 21.028], [8.491, 1.672, 18.144], [6.666, 6.304, 16.4], [9.162, 8.88, 18.389], [8.462, 2.432, 13.642], [7.644, 3.86, 14.268], [8.953, 2.304, 20.571]]}, "structure_after_r2SCAN": {"cell_angstrom": [10.5, 10.5, 30.0], "elements": "O O Si O O O O O O Si Si O Si Si Si O O O Si O O O Si O O O Si Si O O Si O O O Si O Si O O Si O O O O O Si O Si O Si Si O O Si Si Si O O O O O Si O O O O Si Si O O O O Hf O O Hf Hf O O Hf O O O Hf O O O O O O O O O Hf O O O Hf Hf O O Hf O Hf O O Hf O Hf O Hf O O O Hf O Hf Hf O O O O O Hf Hf O Hf Hf Hf Hf O O O O O O Hf O O O O Hf O O O Ba O O O O O O O Ba Nb Nb O Nb O O O Ba Ba Nb O O", "tags": "0111101110000010111110111110000101101110001000100110001101101110110101012112212111112221121122221122211112222121211112222211211211111122112222221111111111111111111111", "positions_angstrom": [[4.499, 5.243, 8.201], [2.002, 2.733, 9.907], [3.569, 4.616, 16.31], [3.713, 8.213, 12.214], [1.91, 7.56, 10.514], [5.368, 9.921, 8.03], [8.738, 5.11, 11.158], [1.54, 7.524, 17.738], [3.582, 6.228, 16.362], [0.792, 3.009, 8.851], [7.914, 2.068, 6.577], [8.447, 5.785, 8.71], [2.76, 0.124, 5.836], [0.438, 2.083, 6.066], [7.71, 5.856, 10.171], [2.792, 8.955, 5.423], [9.56, 9.03, 15.735], [0.696, 7.439, 12.91], [4.91, 9.002, 15.966], [3.977, 4.663, 18.927], [9.898, 8.163, 10.753], [0.823, 3.657, 5.682], [3.435, 8.067, 10.632], [6.178, 0.991, 10.055], [8.683, 8.118, 13.154], [7.145, 1.5, 12.487], [2.288, 3.86, 11.06], [3.788, 9.513, 8.224], [1.086, 4.467, 8.132], [6.609, 2.054, 5.572], [2.963, 7.455, 6.254], [4.515, 7.028, 10.073], [4.731, 3.863, 5.946], [5.687, 9.896, 12.14], [4.724, 5.468, 9.776], [4.02, 1.155, 5.418], [2.108, 3.345, 14.117], [5.101, 8.607, 14.384], [7.466, 7.328, 10.804], [8.201, 5.135, 7.253], [9.337, 1.757, 5.824], [6.716, 5.608, 6.684], [9.619, 2.983, 12.262], [8.079, 3.522, 7.281], [2.84, 0.066, 7.456], [6.01, 0.874, 8.446], [6.265, 5.099, 10.137], [5.057, 2.26, 6.104], [9.622, 5.495, 6.483], [9.909, 4.018, 11.084], [6.773, 0.321, 11.414], [3.342, 8.028, 7.731], [1.396, 0.926, 5.376], [5.08, 5.308, 6.671], [0.813, 8.21, 11.516], [2.437, 7.39, 16.393], [7.493, 1.018, 7.767], [1.196, 9.803, 11.81], [10.362, 1.118, 13.808], [1.676, 6.366, 6.271], [3.65, 4.637, 10.674], [4.503, 9.319, 13.06], [9.912, 3.156, 9.688], [4.261, 6.503, 5.873], [3.573, 9.476, 9.832], [3.29, 8.789, 16.265], [0.707, 5.04, 6.62], [8.498, 8.353, 11.546], [0.707, 1.94, 7.648], [0.897, 4.708, 11.183], [5.08, 1.998, 7.717], [8.056, 9.884, 11.181], [9.323, 4.205, 22.929], [5.462, 0.017, 16.144], [5.015, 4.053, 16.692], [4.071, 1.618, 24.035], [7.571, 1.619, 24.037], [4.142, 9.862, 18.867], [5.82, 5.567, 24.41], [2.492, 8.683, 19.174], [0.667, 2.258, 18.816], [5.898, 9.736, 20.792], [2.105, 7.075, 20.431], [0.57, 0.704, 20.341], [0.567, 8.342, 22.653], [9.324, 2.763, 24.459], [4.071, 8.341, 22.65], [3.956, 2.121, 18.741], [2.214, 4.011, 17.011], [4.075, 5.619, 22.451], [9.553, 3.537, 16.817], [3.411, 4.164, 14.707], [7.566, 8.34, 22.652], [9.316, 9.454, 22.936], [7.569, 5.621, 22.451], [9.317, 0.319, 24.409], [2.219, 4.506, 20.787], [0.452, 5.875, 20.419], [5.819, 9.457, 22.939], [7.576, 3.091, 22.643], [2.32, 2.76, 24.452], [2.378, 3.282, 19.176], [6.058, 1.762, 20.098], [5.601, 3.378, 18.866], [7.514, 4.275, 18.757], [0.572, 5.621, 22.45], [5.824, 4.207, 22.928], [5.82, 0.322, 24.416], [0.568, 6.864, 24.039], [9.346, 9.802, 20.727], [4.07, 6.865, 24.039], [5.847, 7.0, 20.667], [9.315, 8.009, 24.464], [5.778, 4.462, 20.721], [9.355, 3.272, 18.909], [4.073, 7.365, 18.914], [7.551, 5.804, 20.287], [0.57, 1.618, 24.033], [2.319, 5.565, 24.406], [4.074, 3.089, 22.641], [2.32, 0.318, 24.406], [0.567, 0.37, 22.45], [6.425, 2.22, 17.266], [7.701, 0.465, 20.34], [7.566, 6.865, 24.04], [5.802, 8.077, 16.903], [4.032, 5.989, 20.401], [2.319, 9.452, 22.934], [0.298, 4.917, 16.369], [5.82, 8.344, 19.076], [7.31, 6.962, 18.635], [9.324, 6.938, 20.375], [0.288, 4.954, 18.582], [9.429, 6.278, 15.574], [4.077, 0.37, 22.452], [2.319, 8.008, 24.462], [4.19, 0.712, 20.314], [9.344, 4.42, 20.737], [7.567, 0.371, 22.453], [0.572, 3.09, 22.639], [5.816, 8.012, 24.468], [2.323, 4.204, 22.928], [9.32, 5.567, 24.408], [5.822, 2.765, 24.454], [7.174, 9.894, 18.523], [0.408, 0.962, 16.517], [1.229, 9.414, 14.546], [2.368, 1.777, 20.606], [0.762, 4.054, 14.591], [3.557, 0.084, 13.402], [1.326, 6.854, 15.356], [8.025, 0.965, 15.232], [2.458, 3.156, 12.518], [5.167, 2.103, 14.589], [7.272, 0.703, 16.956], [10.119, 7.779, 14.545], [0.94, 10.033, 18.737], [1.531, 0.241, 13.435], [2.242, 1.82, 14.663], [2.364, 9.778, 20.864], [8.738, 1.258, 18.039], [6.962, 5.758, 16.258], [9.436, 8.376, 18.264], [8.592, 2.12, 13.625], [7.755, 3.499, 14.343], [9.224, 1.833, 20.437]]}, "run_times": ["melt and quench of 2 cells with the learned potential PET-MAD, 64 runs (166 atoms): 2,887 to 5,037 s each on 4 vCPUs (AMD EPYC, Intel Xeon).", "r²SCAN relaxation, 128 runs (166 atoms): 111 to 1,310 s each on 16 vCPUs (AMD EPYC, Intel Xeon).", "HSE06 single point, 4 runs (166 atoms): 377 to 458 s each on 16 vCPUs (AMD EPYC)."]}